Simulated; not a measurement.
{"formula": "RbSbB2O6", "space_group": "Pmn2_1", "property": "refractive index and optical absorption", "method": {"name": "r²SCAN by independent particles, moved to HSE06's gap, without excitons, local fields, phonons or spin–orbit coupling", "program": "dft", "known_error": "In our tests on 54 crystals with direct gaps over 1.2 eV, it missed the refractive index measured below the gap by 3% on average, while Abbe numbers were about a quarter too high, and absorption near the edge was often only half the measured."}, "notes": ["If p, d or f levels of Sb form a band edge, spin–orbit coupling mixes them, which can brighten a weak or forbidden transition, though not one that parity forbids, and can shrink the spread between polarisations.", "The remaining notes are on the crystal's structure and ground state.", "The gap in r²SCAN is typically 20 to 30% too narrow, by our tests."], "caution": "The crystal's structure or ground state is in some doubt; see the notes after the results.", "values": {"refractive_index_at_long_wavelengths": 1.64, "electronic_permittivity": 2.69, "refractive_index_at_589_nm": 1.66, "refractive_index_at_589_nm_by_polarisation": {"along a": 1.67, "along b": 1.63, "along c": 1.67}, "birefringence_at_long_wavelengths": 0.041, "birefringence_at_589_nm": 0.044, "abbe_number": 57, "onset_of_direct_absorption_at_1_per_μm_eV": 5.37, "onset_above_band_gap_eV": 0.53, "onset_of_direct_absorption_at_10_per_μm_eV": 5.97, "direct_absorption_at_589_nm_per_μm": 0, "efficiency_of_an_ideal_solar_cell_0.5_μm_thick_by_direct_absorption_percent": 0.0}, "structure": {"cell": {"a": 7.381, "b": 3.837, "c": 9.429}, "sites": [["Rb", "2a", 0, 0.0619, 0], ["Sb", "2a", 0, 0.3762, 0.4045], ["B", "4b", 0.1698, 0.5181, 0.6858], ["O", "2a", 0, 0.5459, 0.7502], ["O", "2a", 0, 0.8769, 0.4064], ["O", "4b", 0.1852, 0.356, 0.2561], ["O", "4b", 0.1928, 0.3862, 0.5527]], "relaxed_in": "r²SCAN", "starting_structure": "a calculated one from the Materials Cloud three-dimensional crystals database, as copied in the data set Massive Atomic Diversity"}, "ground_state": {"method": "r²SCAN", "program": "dft", "energy_above_hull_meV_per_atom": 25, "magnetic_order": "none"}, "notes_on_the_results": {"notes": ["Every transition is moved up by 1.16 eV, which makes the least direct gap 5.27 eV, as in HSE06. The band gap in HSE06 is 4.84 eV, and without phonons nothing is absorbed between the two.", "The transition across r²SCAN's least direct gap, at Γ, is weak: its Kane energy 2|p|²/m is 0.56 eV, as a mean over polarisations (1.7 along a, 0.00 along b and 0.00 along c). The first transition at that point whose mean Kane energy is 1 eV or more lies 0.37 eV higher.", "Some polarisation reaches 1 per μm at 5.29 eV, and at 5.73 eV all of them do, a spread of 0.45 eV. By axis, it is first reached at 5.29 eV along a, 5.73 eV along b and 5.61 eV along c.", "Up to 12 eV, the mean ε₂, smoothed by 0.1 eV, has peaks of 0.83 at 6.6 eV and 3.0 at 11.4 eV.", "The onsets share the error of HSE06's gap. In our tests on crystals other than halides to which it gave 4 to 6 eV, HSE06 missed 14 measured band gaps by 0.4 eV on average, nearly always too narrow, and 28 edges of absorption by as much, either way.", "The remaining notes are on the crystal's structure and ground state.", "The crystal lies 25 meV per atom above another structure of this formula, a measured one (COD 7224085) in space group Cc."]}, "run_times": {"this_property": ["HSE06 single point with band energies (20 atoms, 30 k-points, bands at 5 k-points): 39 s on 16 vCPUs (AMD EPYC).", "r²SCAN single point with independent-particle optics, 2 runs (20 atoms, 72 k-points): 25 s (1 k-point for the optics, 35 empty bands) and 4.6 min (59 empty bands, k·p interpolation between the k-points) on 4 vCPUs (AMD EPYC).", "Together these used 31 vCPU-minutes."]}}